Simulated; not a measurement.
{"molecule": "As2", "what": "The cross section and rate for the ionisation of diarsenic by electrons, with its polarisability, in the gas", "formula": "As2", "smiles": "[As]#[As]", "about": "Each species is calculated as one molecule in vacuum, in its lowest form found. Molecules are chosen to fill series, and some have never been made.", "series": ["The ions of the elements' diatomic molecules, in the gas"], "method": {"structure": "The lowest form found of the neutral, a singlet, from starts that the learned potential OrbMol-v2 proposed. It was relaxed in ωB97X-D3(BJ), in PySCF.", "cross_section": "The binary-encounter-Bethe (BEB) model of Kim and Rudd (Phys. Rev. A 50, 3954), a formula with no fitted constant, on the binding and kinetic energies of Hartree–Fock orbitals from PySCF 2.15.1. Those are in def2-TZVP. The level with the largest share (96%) of the orbital that ωB97X-D3(BJ)'s ion lacks is moved to ωB97M-V's vertical ionisation energy, as is any that lies above that, and the others keep Hartree–Fock's energies, which are often too deep. The rates depend strongly on those levels, so they're rougher than the peak. It's the total over all the ions that a collision gives, but leaves out excitation followed by autoionisation. Orbitals of like energies are listed together. Atoms beyond Ne have that basis uncontracted, and SBKJC core potentials, after Huo and Kim (Chem. Phys. Lett. 319, 576). Ionisation from those cores is left out.", "on_G₀W₀'s_levels": "The same sum, on ωB97X-D3(BJ)'s orbitals in that basis, with their binding energies from PySCF's G₀W₀ (density-fitted, by analytic continuation), and with no level moved. Each estimates a band of the photoelectron spectrum, without spin–orbit coupling, though beyond about 20 eV a real band often breaks up into satellites. Levels that DFT puts deeper than 40 eV only keep DFT's energies, and are marked so. A level's make-up is Löwdin's, in the free atoms' orbitals.", "dipole_and_polarisability": "ωB97M-V without its VV10 term, in PySCF, with all electrons in x2c-TZVPPall and diffuse functions. The polarisability is the electronic part alone, from the dipole in small static fields."}, "checks_against_measurements": ["On 13 measured peak cross sections of main-group molecules (etchants, CO2 and halides of Si, Ga, Ge and Sn), BEB on Hartree–Fock's levels is off by a mean of 1.54 Å² (20.6%), and it misses the limits that were set beforehand (20% in values, 50% in their differences, and 85% of those with the right sign). Its mean signed error is -9.8%, and its largest is 3.71 Å². Its differences between related molecules are 38% off, and 10 of the 11 that are clearly not zero have the right sign. On those 13, BEB on G₀W₀'s levels is off by 22.7%, and misses the limits too. On 7 more (alcohols, oxides of nitrogen and C2H2), which are too few to judge, the two are off by 12.5% and 20.6%, or 16.1% and 19.5% with a rough value for SiMe4.", "The rates, and the cross sections away from the peak, aren't checked.", "On 240 measured photoelectron bands up to 20 eV, of 50 small closed-shell molecules with no metal (matched in order), G₀W₀ is off by a mean of 0.24 eV (1.6%) and at most 1.0 eV, which passes the limit of 3% that was set beforehand. On 58 measured first bands of closed shells, many with heavy atoms, G₀W₀ is off by a mean of 0.15 eV (1.3%) and at most 0.5 eV, which passes the limit of 3% that was set beforehand. Radicals' aren't checked.", "On 16 measured polarisabilities (of hydrides, halides, three metallocenes and OsO4), ωB97M-V is off by a mean of 0.31 Å³ (3.6%), which passes the limit of 6% that was set beforehand, as do its trends. It had no case like this one, so this counts as unchecked."], "vertical_ionisation_energy_eV": {"ωB97M-V": 9.5, "PBE0-D3(BJ)": 9.64, "r²SCAN-D4": 9.75, "B2GP-PLYP-D3(BJ)": 9.76, "CCSD(T)": 9.82}, "Hartree–Fock_orbitals_[binding_eV,kinetic_eV,electrons]": [[9.2, 11.2, 4, "moved to the ionisation energy"], [10.2, 14.7, 2], [16.8, 11.6, 2], [23.9, 9.1, 2]], "BEB_cross_section_Å²": {"10 eV": 0.243, "12 eV": 1.59, "15 eV": 3.37, "20 eV": 5.5, "30 eV": 7.72, "50 eV": 8.66, "70 eV": 8.32, "100 eV": 7.45, "200 eV": 5.27, "500 eV": 2.83, "1000 eV": 1.65}, "its_peak": {"eV": 50, "Å²": 8.66}, "BEB_rate_coefficient_for_Maxwellian_electrons_m³_per_s": {"kT = 2 eV": {"value": 6.6e-16, "with_the_methods'_highest_and_lowest_ionisation_energies": [5.6e-16, 6.6e-16]}, "kT = 3 eV": {"value": 4.3e-15, "with_the_methods'_highest_and_lowest_ionisation_energies": [3.8e-15, 4.3e-15]}, "kT = 5 eV": {"value": 2.2e-14, "with_the_methods'_highest_and_lowest_ionisation_energies": [2e-14, 2.2e-14]}, "kT = 10 eV": {"value": 8.6e-14, "with_the_methods'_highest_and_lowest_ionisation_energies": [8.1e-14, 8.6e-14]}}, "on_G₀W₀'s_levels": {"G₀W₀_levels_[binding_eV,kinetic_eV,electrons,make-up]": [[9.6, 11.6, 4, "98% As 4p"], [10.1, 14.8, 2, "83% As 4p"], [15.6, 11.9, 2, "76% As 4s, 24% As 4p"], [20.7, 9.1, 2, "86% As 4s"]], "BEB_cross_section_Å²": {"10 eV": 0.167, "12 eV": 1.5, "15 eV": 3.24, "20 eV": 5.46, "30 eV": 7.86, "50 eV": 8.86, "70 eV": 8.52, "100 eV": 7.63, "200 eV": 5.39, "500 eV": 2.9, "1000 eV": 1.69}, "its_peak": {"eV": 50, "Å²": 8.86}, "BEB_rate_coefficient_for_Maxwellian_electrons_m³_per_s": {"kT = 2 eV": 6.2e-16, "kT = 3 eV": 4.1e-15, "kT = 5 eV": 2.1e-14, "kT = 10 eV": 8.6e-14}, "agreement": "Its first level, at 9.64 eV, is within 1% of ωB97M-V's vertical ionisation energy without its spin–orbit shift. Its peak is 2% above that on Hartree–Fock's levels, and its rate at kT = 3 eV is 4% below theirs."}, "in_ωB97M-V": {"dipole_moment_D": 0.0, "mean_polarisability_Å³": 9.31}, "atoms_in_ωB97X-D3(BJ)_Å": "As 0.000 0.000 0.000; As -2.050 -0.224 0.054", "run_times": ["ωB97X-D3(BJ) relaxations of a neutral species, with its vibrations, and its single points in four functionals and with spin–orbit coupling, and its ions at that structure, its Hartree–Fock orbitals and its dipole in small fields, in PySCF (2 atoms): 87 s on 4 vCPUs (AMD EPYC).", "ωB97X-D3(BJ) single points of a neutral and its cation, with the neutral's Hartree–Fock orbitals and G0W0 levels, in PySCF (2 atoms): 20 s on 4 vCPUs (AMD EPYC)."]}